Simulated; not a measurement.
{"formula": "MgThUO6", "space_group": "P-31c", "property": "effective masses", "method": {"name": "r²SCAN without spin–orbit coupling or phonons, as the bare bands' conductivity masses, averaged over each edge's carriers at 300 K", "program": "The DFT code and BoltzTraP2 26.3.1"}, "notes": ["A carrier's mass is the harmonic mean over directions.", "The distance to the next band is the least at one k-point, among the states within 0.1 eV of the edge.", "Values are capped at 50 mₑ. A heavier mass is only rough, and the interpolation's noise can make it far too light.", "In reality an actinide's 5f bands are much changed by spin–orbit coupling and by correlation, which are left out, so the figures for any edge that is made of them are only a rough guide.", "The remaining notes are on the crystal's structure and ground state.", "Where empty 5f levels set the gap, that in r²SCAN can be far narrower than a hybrid functional's, and we haven't tested it against measurement.", "With spin–orbit coupling a gap in r²SCAN is usually too narrow, so it needn't be nearer the real one than the gap without."], "caution": "Some of these results are doubtful; see the notes after them.", "structure": {"cell": {"a": 5.415, "c": 10.052}, "sites": [["Mg", "2c", "1/3", "2/3", 0.25], ["Th", "2b", 0, 0, 0], ["U", "2d", "2/3", "1/3", 0.25], ["O", "12i", 0.0029, 0.351, 0.6379]], "relaxed_in": "r²SCAN", "starting_structure": "a calculated one from the Alexandria database"}, "values": {"electron_mass_mₑ": "over 50", "electron_masses_by_direction_mₑ": {"in the ab plane": "over 50", "along c": "over 50"}, "electron_density_of_states_mass_mₑ": "over 50", "conduction_bottom_at": "Γ", "distance_to_the_next_conduction_band_eV": 0.0, "hole_mass_mₑ": 1.7, "hole_masses_by_direction_mₑ": {"in the ab plane": 2.5, "along c": 0.99}, "hole_density_of_states_mass_mₑ": 1.7, "effective_density_of_valence_states_at_300_K_per_cm3": 5.7e+19, "valence_top_at": "Γ", "distance_to_the_next_valence_band_eV": 0.28}, "ground_state": {"method": "r²SCAN", "program": "dft", "energy_above_hull_meV_per_atom": 77, "magnetic_order": "none"}, "notes_on_the_results": {"notes": ["Electrons, whose edge lies at Γ: 790 mₑ in the ab plane and 360 along c, with a harmonic mean of 560. Their density-of-states mass, with all bands and valleys, is 58 mₑ. At the edge's own wavevector, the next band lies 0.02 eV higher. Among the states within 0.1 eV of the edge, that vertical distance falls to zero."], "on_the_method": {"known_error": "We have no test on bands as narrow as its electrons', whose masses depend strongly on the functional, and whose real carriers often hop as small polarons."}}, "run_times": {"this_property": ["r²SCAN single point with band energies (18 atoms, 48 k-points, bands at 35 k-points): 19 s on 4 vCPUs (Intel Xeon).", "r²SCAN single point with band energies, 4 runs (18 atoms, 48 k-points): from 9 s (bands at 96 k-points) to 54 s (bands at 320 k-points) on 16 vCPUs (Intel Xeon), summing to 2.1 min.", "BoltzTraP2, band interpolation and Boltzmann transport (18 atoms, 5 bands, 272 irreducible k-points): 5 s on 4 vCPUs (AMD EPYC).", "Together these used 36 vCPU-minutes."]}}